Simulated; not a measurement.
{"formula": "Mg2SiO4", "space_group": "Cmc2_1", "property": "elastic stiffness", "method": {"name": "r²SCAN, from the stresses under strains of about 1% with the atoms relaxed, at 0 K", "program": "dft", "known_error": "In our tests of r²SCAN on semiconductors and insulators without moments, the bulk modulus was typically 6% from the measured one (167 crystals), and the shear modulus 4%, mostly too high (57)."}, "notes": ["The constants are the independent ones, in Voigt's notation, with x along a and y in the plane of a and b.", "The first three moduli are a polycrystal's, as Hill's means of Reuss's and Voigt's bounds, and they give the sound speeds and the Debye temperature. The hydrostatic bulk modulus is a single crystal's, in the limit of zero pressure. The minimum conductivity is Cahill's estimate of what vibrations alone would carry in the same solid fully disordered, at high temperature, and isn't the crystal's.", "An elastically stable crystal can still have unstable vibrations.", "The remaining notes are on the crystal's structure and ground state.", "The gap in r²SCAN is typically 20 to 30% too narrow, by our tests."], "structure": {"cell": {"a": 2.765, "b": 9.376, "c": 9.366}, "sites": [["Mg", "4a", 0, 0.1091, 0], ["Mg", "4a", 0, 0.3613, 0.169], ["Si", "4a", 0, 0.373, 0.8143], ["O", "4a", 0, 0.0061, 0.253], ["O", "4a", 0, 0.2477, 0.361], ["O", "4a", 0, 0.2946, 0.642], ["O", "4a", 0, 0.4548, 0.9776]], "relaxed_in": "r²SCAN", "starting_structure": "a calculated one from the Materials Project"}, "values": {"bulk_modulus_GPa": 190, "shear_modulus_GPa": 103, "young_modulus_GPa": 261, "poisson_ratio": 0.27, "elastically_stable": true, "elastic_constants_GPa": {"C11": 485, "C12": 32.4, "C13": 83.8, "C22": 360, "C23": 129, "C33": 386, "C44": 146, "C55": 69.3, "C66": 44.3}, "density_g_per_cm3": 3.85, "hydrostatic_bulk_modulus_GPa": 190, "bulk_modulus_bounds_GPa": [190, 191], "shear_modulus_bounds_GPa": [87.7, 118], "universal_anisotropy_index": 1.7, "bulk_over_shear_modulus": 1.86, "young_moduli_along_x_y_z_GPa": [467, 316, 329], "linear_compressibilities_along_x_y_z_per_TPa": [1.66, 2.08, 1.54], "longitudinal_sound_speed_km_per_s": 9.22, "transverse_sound_speed_km_per_s": 5.16, "mean_sound_speed_km_per_s": 5.75, "debye_temperature_K": 833, "minimum_lattice_thermal_conductivity_W_per_m_K": 2.6}, "measured": ["Measured on Mg2SiO4 (forsterite, Pnma): Debye temperature 768 K (calorimetric, low-temperature limit).", "Measured on Mg2SiO4 (Pnma): Debye temperature 758 K (single crystal, from elastic constants, mean sound speed from measured single-crystal elastic constants).", "Measured on Mg2SiO4 (Pnma): Debye temperature 760 K (298 K, from elastic constants, sound velocities).", "Measured on Mg2SiO4 (forsterite, Pnma): Poisson's ratio 0.242.", "Measured on Mg2SiO4 (orthorhombic, Pnma): Poisson's ratio 0.239 (polycrystal, 293 K).", "Measured on Mg2SiO4 (Pnma): Young's modulus 198 GPa (296 K, from the bulk modulus and Poisson's ratio measured by Chung).", "Measured on Mg2SiO4 (orthorhombic, Pnma): Young's modulus 201 GPa (293 K, polycrystal average from single-crystal data).", "Measured on Mg2SiO4 (forsterite (α)): bulk modulus 129 GPa (298 K, adiabatic).", "Measured on Mg2SiO4 (olivine, Pnma): bulk modulus 129 GPa (single crystal, Brillouin scattering).", "Measured on Mg2SiO4 (olivine, Pnma): bulk modulus 129 GPa (adiabatic).", "Measured on Mg2SiO4 (forsterite, Pnma): density 3.22 g/cm³ (theoretical density).", "Measured on Mg2SiO4 (Pnma): density 3.222 g/cm³ (300 K).", "Measured on Mg2SiO4 (phase not stated): density 3.21 g/cm³ (orthorhombic).", "Measured on Mg2SiO4 (β): longitudinal speed of sound 9.69 km/s (298 K, isotropic average from elastic moduli).", "Measured on Mg2SiO4 (forsterite, Pnma): longitudinal speed of sound 8.57 km/s (298 K, Voigt-Reuss-Hill average).", "Measured on Mg2SiO4 (Pnma): longitudinal speed of sound 8.59 km/s (at room temperature, from the elastic moduli and density).", "Measured on Mg2SiO4 (Pnma): mean speed of sound 5.553 km/s (measured elastic constants).", "Measured on Mg2SiO4 (forsterite, Pnma): shear modulus 81 GPa.", "Measured on Mg2SiO4 (forsterite, Pnma): shear modulus 80.3 GPa.", "Measured on Mg2SiO4 (gamma): shear modulus 119 GPa.", "Measured on Mg2SiO4 (Pnma): transverse speed of sound 5.02 km/s (298 K).", "Measured on Mg2SiO4 (olivine, Pnma): transverse speed of sound 5.018 km/s (single crystal, 298 K, Hill average of single-crystal constants, resonance).", "Measured on Mg2SiO4 (olivine, Pnma): transverse speed of sound 4.95 km/s (298 K)."], "ground_state": {"method": "r²SCAN", "program": "dft", "energy_above_hull_meV_per_atom": 208, "magnetic_order": "none"}, "notes_on_the_results": {"notes": ["The remaining notes are on the crystal's structure and ground state.", "The crystal lies 208 meV per atom above another structure of this formula, a measured one (COD 9014297) in space group Pnma."]}, "run_times": {"this_property": ["r²SCAN relaxation in a fixed cell for the elastic constants, 7 runs (14 atoms, 225 k-points): from 7 s (1 step) to 23 s (5 steps) on 16 vCPUs (AMD EPYC), summing to 2.0 min."]}}